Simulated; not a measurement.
{"formula": "C10H6N2O4S", "space_group": "P-1", "property": "relaxed structure and formation energy", "method": {"name": "r²SCAN+rVV10", "program": "dft", "known_error": "On molecular and organic crystals with hydrogen in our tests, none with a Hubbard U, it put 14 formation energies 0.1 eV per atom below their measured enthalpies, and made volumes 5% too small, on average. Its competing phases and elements may have used any of our builds. Put on one zero, their energies agreed within 0.13 meV per atom in nine of ten, but about one magnetic run in fifty ended in another state."}, "notes": ["The hull is built from a list of measured and predicted phases of these elements, in the same method. Most of those were relaxed by a learned potential and then loosely by DFT, which in a few left the potential's cell as it was.", "The formation energy leaves out zero-point energy, which matters with so much hydrogen, and in our tests those of compounds rich in N–H bonds lay 0.06 to 0.19 eV per atom below their measured enthalpies.", "The cohesive energy is relative to free atoms, and not to free molecules.", "An organic compound can lie far above the hull and still keep, since its bonds change only over high barriers.", "The groups are judged by their atoms' distances, and leave out bonds to metals.", "A label such as C1 counts that element's sites, in the structure's order.", "The formation energy is relative to graphite, H₂ molecules, O₂ molecules, N₂ molecules and orthorhombic S₈.", "Our list of phases has no other structure of this formula, so none was compared."], "caution": "Some of these results are doubtful; see the notes after them.", "values": {"formation_energy_eV_per_atom": -0.192, "energy_above_hull_meV_per_atom": 351, "cohesive_energy_eV_per_atom": 5.2, "band_gap_eV": 1.73, "gap_is_direct": false, "least_direct_gap_eV": 1.76, "density_g_per_cm3": 1.75, "volume_Å3_per_atom": 10.35, "magnetic_order": "none", "covalent_groups_of_non_metals_per_formula_unit": {"C10H6N2O4S": 1}, "dimensions_of_bonding": 0, "is_polar": false, "nearest_neighbours_Å": {"H–N": 1.03, "C–H": 1.08, "C–O": 1.21, "O–N": 1.22, "C–C": 1.35, "C–S": 1.74}, "neighbours": {"C1, C2, C4, C6 and C7": "1 H at 1.08 to 1.09 Å and 2 C at 1.35 to 1.45 Å (C–C–C 118 to 130°)", "C3": "3 C (1 at 1.40, 1 at 1.41 and 1 at 1.45 Å)", "C5": "2 C at 1.35 and 1.48 Å (120° apart) and 1 S at 1.74 Å", "C8": "1 O at 1.22 Å, 1 N at 1.37 Å and 1 C at 1.48 Å", "C9": "2 C at 1.38 and 1.39 Å and 1 N at 1.46 Å", "C10": "1 O at 1.21 Å, 1 N at 1.37 Å (O–C–N 127°) and 1 S at 1.80 Å", "H1, H2, H3, H4 and H5": "1 C at 1.08 to 1.09 Å", "H6": "1 N at 1.03 Å, facing 1 O at 1.78 Å (N–H···O 169°)", "O1 and O2": "1 C at 1.21 to 1.22 Å", "O3 and O4": "1 N at 1.22 to 1.23 Å", "N1": "2 O at 1.22 and 1.23 Å (124° apart) and 1 C at 1.46 Å", "N2": "1 H at 1.03 Å and 2 C at 1.37 Å (C–N–C 118°)", "S": "2 C at 1.74 and 1.80 Å (92° apart)"}, "lowest_mixture_of_other_formulas": [{"formula": "NH4HCO3", "space_group": "Pccn", "share_of_atoms": 0.435, "formation_energy_eV_per_atom": -0.965, "structure_is_from": "the Materials Project"}, {"formula": "C", "share_of_atoms": 0.348}, {"formula": "C3H3O3N3", "space_group": "C2/c", "share_of_atoms": 0.174, "formation_energy_eV_per_atom": -0.711, "structure_is_from": "the Materials Project"}, {"formula": "S", "share_of_atoms": 0.043}], "energy_above_that_mixture_meV_per_atom": 351}, "measured": ["Measured at an unlisted temperature: a = 4.727 Å, b = 10.936 Å, c = 11.276 Å, α = 117.41°, β = 97.93° and γ = 93.36° (Sun et al., Acta Crystallographica E, 2007; COD 2216134). The relaxed volume is 6.2% smaller. In the measured cell, the relaxed fractional coordinates put every atom but H within 0.14 Å of its measured place, and every H within 0.31 Å. A measured place of H is often rough, above all where it was found with X-rays, which hardly see H and put it too near the atom that it is bonded to.", "Measured: volume 11.03 Å³/atom (293 K, diffraction)."], "structure": {"cell": {"a": 4.792, "b": 10.806, "c": 10.6, "alpha": 116.05, "beta": 101.46, "gamma": 93.84}, "sites": [["C", "2i", 0.0111, 0.1732, 0.3648], ["C", "2i", 0.0184, 0.0781, 0.8185], ["C", "2i", 0.0891, 0.0702, 0.2458], ["C", "2i", 0.1116, 0.3143, 0.4153], ["C", "2i", 0.1982, 0.1493, 0.7805], ["C", "2i", 0.2791, 0.1133, 0.1822], ["C", "2i", 0.293, 0.3571, 0.3494], ["C", "2i", 0.3007, 0.3015, 0.8749], ["C", "2i", 0.378, 0.2547, 0.2358], ["C", "2i", 0.4344, 0.7388, 0.2988], ["H", "2i", 0.0488, 0.8561, 0.0847], ["H", "2i", 0.0466, 0.3909, 0.507], ["H", "2i", 0.1317, 0.8543, 0.5808], ["H", "2i", 0.349, 0.0369, 0.0925], ["H", "2i", 0.3658, 0.4663, 0.3828], ["H", "2i", 0.3863, 0.546, 0.1128], ["O", "2i", 0.2174, 0.3728, 0.9821], ["O", "2i", 0.2685, 0.7117, 0.359], ["O", "2i", 0.3118, 0.5777, 0.7723], ["O", "2i", 0.3499, 0.7933, 0.9316], ["N", "2i", 0.4145, 0.702, 0.8273], ["N", "2i", 0.4932, 0.6485, 0.1721], ["S", "2i", 0.3554, 0.0909, 0.6345]], "relaxed_in": "r²SCAN+rVV10", "before_relaxation": {"source": "a measured one from the Crystallography Open Database", "space_group": "P-1", "cell": {"a": 4.727, "b": 10.936, "c": 11.276, "alpha": 117.41, "beta": 97.93, "gamma": 93.36}, "sites": [["C", "2i", 0.0071, 0.1659, 0.3641], ["C", "2i", 0.0334, 0.0816, 0.8209], ["C", "2i", 0.0757, 0.0658, 0.245], ["C", "2i", 0.1128, 0.3047, 0.4175], ["C", "2i", 0.2062, 0.1537, 0.7841], ["C", "2i", 0.2752, 0.1102, 0.1831], ["C", "2i", 0.2926, 0.348, 0.3546], ["C", "2i", 0.3069, 0.3021, 0.8776], ["C", "2i", 0.3675, 0.2481, 0.2394], ["C", "2i", 0.442, 0.7361, 0.2986], ["H", "2i", 0.0274, 0.8655, 0.0976], ["H", "2i", 0.0614, 0.3697, 0.4972], ["H", "2i", 0.1131, 0.861, 0.5908], ["H", "2i", 0.3393, 0.0464, 0.1066], ["H", "2i", 0.361, 0.4417, 0.3888], ["H", "2i", 0.4102, 0.564, 0.1269], ["O", "2i", 0.2315, 0.3721, 0.9849], ["O", "2i", 0.2764, 0.7086, 0.3569], ["O", "2i", 0.3253, 0.5859, 0.7697], ["O", "2i", 0.3585, 0.799, 0.9278], ["N", "2i", 0.422, 0.7091, 0.8249], ["N", "2i", 0.497, 0.648, 0.1726], ["S", "2i", 0.3581, 0.0972, 0.6399]]}}, "notes_on_the_results": {"notes": ["DFT reaches this structure both by itself and after a learned potential has taken the relaxation's first steps. No distortion of lower symmetry was looked for, except any that an order of spins or orbitals brings, so the crystal may be unstable against one.", "Its volume ends 6% smaller than in the measured structure from which it began. The calculation leaves out thermal and zero-point expansion.", "The strongest bonds, judged by their lengths, form separate C₁₀H₆O₄N₂S groups, and the shortest contact between those is H–O at 1.78 Å. Between atoms other than H it is O–N at 2.80 Å.", "No moments survive from a start with parallel spins.", "The band gap is indirect, from the zone-boundary point k = (0.5, 0.5, −0.5) to the zone-boundary point k = (0.5, 0, 0). The least direct gap lies at the zone-boundary point k = (0.5, 0, −0.5). Here k is in the reciprocal axes of the conventional cell.", "In our tests on crystals of molecules, so narrow a gap in r²SCAN+rVV10 was typically 25 to 40% narrower than HSE06's, which may itself be too narrow."]}, "run_times": {"relaxation_and_ground_state": ["The learned potential PET-MAD, first guess at the structure, which DFT may not use (46 atoms): 27 s on 4 vCPUs (AMD EPYC).", "r²SCAN+rVV10 single point, 2 runs (46 atoms, 20 k-points, spin-polarised): 11 to 16 s each on 16 vCPUs (AMD EPYC).", "r²SCAN+rVV10 relaxation, 5 runs (46 atoms): from 7 s (16 k-points, 2 steps) to 41 s (20 k-points, 18 steps) on 16 vCPUs (AMD EPYC), summing to 88 s.", "r²SCAN+rVV10 single point with band energies, 2 runs (46 atoms, 24 k-points): 10 s (bands at 22 k-points) and 14 s (bands at 69 k-points) on 16 vCPUs (AMD EPYC).", "Together these used 39 vCPU-minutes."]}}